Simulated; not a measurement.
{"formula": "CaLaAu2", "space_group": "Amm2", "property": "Bader charges", "method": {"name": "r²SCAN, with Bader's analysis of the density", "program": "our DFT code", "known_error": "In our tests on over 100 crystals, our DFT code's and VASP's mean charges of an element differed by 0.01 e in the median, and by about 0.3 e at most, in perchlorates, where our DFT code's match a calculation with all the electrons."}, "notes": ["A Bader charge is not an oxidation state: in a salt it's usually smaller, and in an alloy it also counts how the atoms share the space.", "Our own script averages the atoms' charges, and gives any maximum of the density on a bond between two like atoms of a non-metal or metalloid to those atoms.", "Electrons between the atoms, as in an electride, count as an atom's unless the density has a maximum there.", "The values leave out spin–orbit coupling."], "values": {"mean_charges_e": {"Ca": 1.4, "La": 1.49, "Au": -1.45}, "mean_basin_volumes_Å3": {"Ca": 14.7, "La": 23.7, "Au": 33.8}}, "structure": {"cell": {"a": 4.756, "b": 4.009, "c": 11.114}, "sites": [["Ca", "2a", 0, 0, 0], ["La", "2b", 0.5, 0, 0.2726], ["Au", "2a", 0, 0, 0.7217], ["Au", "2b", 0.5, 0, 0.5524]], "relaxed_in": "r²SCAN", "starting_structure": "a calculated one from the Alexandria database"}, "ground_state": {"method": "r²SCAN", "program": "our DFT code", "energy_above_hull_meV_per_atom": 10, "magnetic_order": "none"}, "notes_on_the_results": {"notes": ["The remaining notes are on the crystal's structure and ground state.", "The crystal lies 10 meV per atom above another structure of this formula, one built by analogy with a form of LaEuAu₂, in space group P2_1/m."]}, "run_times": {"this_property": ["Our DFT code, r²SCAN single point with Bader charges (4 atoms, 1,920 k-points): 62 s on 4 vCPUs (Intel Xeon)."]}}